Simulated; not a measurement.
{"formula": "Ti4W2C3S3", "space_group": "C2/c", "property": "electric field gradients and quadrupole couplings", "method": {"name": "r²SCAN", "program": "dft", "known_error": "In our tests on 74 crystals, 83 quadrupole couplings of various elements lay typically 10% from the measured ones, and within 25% four times in five, though small ones can be far off."}, "notes": ["The gradients are for atoms at rest. Vzz is the tensor's principal value of largest size. A coupling is the size of eQVzz/h, for the isotope's tabulated quadrupole moment Q (Stone, IAEA, INDC(NDS)-0833, 2021). A site's number counts its element's sites in the structure's order.", "Spin–orbit coupling is left out, which can move the gradients at and beside W. In our tests it moved some heavy elements' by next to nothing, and Bi's in Bi₂Se₃ by over half.", "We haven't compared a gradient at W with measurement, so the known error doesn't cover it."], "caution": "Some of these results are doubtful; see the notes after them.", "values": {"sites": {"Ti1": {"Vzz_1e21_V_per_m2": 1.04, "asymmetry": 0.34, "Vzz_axis": "at 42° to its shortest bond (to C)", "isotope": "49Ti", "quadrupole_coupling_size_MHz": 6.18, "highest_NQR_line_MHz": 1.31}, "Ti2": {"Vzz_1e21_V_per_m2": 1.01, "asymmetry": 0.34, "Vzz_axis": "at 47° to its shortest bond (to C)", "isotope": "49Ti", "quadrupole_coupling_size_MHz": 6.06, "highest_NQR_line_MHz": 1.28}, "W": {"Vzz_1e21_V_per_m2": 9.21, "asymmetry": 0.04}, "C1": {"Vzz_1e21_V_per_m2": -0.6, "asymmetry": 0.79}, "C2": {"Vzz_1e21_V_per_m2": 0.49, "asymmetry": 0.41}, "S1": {"Vzz_1e21_V_per_m2": -3.72, "asymmetry": 0.93, "isotope": "33S", "quadrupole_coupling_size_MHz": 6.25, "highest_NQR_line_MHz": 3.55}, "S2": {"Vzz_1e21_V_per_m2": -3.56, "asymmetry": 0.95, "isotope": "33S", "quadrupole_coupling_size_MHz": 5.97, "highest_NQR_line_MHz": 3.41}}}, "structure": {"cell": {"a": 9.712, "b": 5.615, "c": 11.562, "beta": 106.17}, "sites": [["Ti", "8f", 0.1157, 0.0838, 0.098], ["Ti", "8f", 0.2176, 0.083, 0.402], ["W", "8f", 0.0551, 0.4161, 0.9126], ["C", "4c", 0.25, 0.25, 0], ["C", "8f", 0.0857, 0.2437, 0.5001], ["S", "4e", 0, 0.9106, 0.25], ["S", "8f", 0.1639, 0.4196, 0.2503]], "relaxed_in": "r²SCAN", "starting_structure": "a calculated one from the Open Quantum Materials Database"}, "ground_state": {"method": "r²SCAN", "program": "dft", "energy_above_hull_meV_per_atom": 95, "magnetic_order": "none"}, "notes_on_the_results": {"notes": ["At W, C1, C2, S1 and S2, a coarser mesh of k-points may change the gradient by up to a quarter, or by 0.04 × 10²¹ V/m² where it is small.", "Where the asymmetry is near 1, Vzz's sign and axis say little."]}, "run_times": {"this_property": ["r²SCAN single point with electric field gradients, 2 runs (24 atoms): 31 s (288 k-points) and 73 s (720 k-points) on 16 vCPUs (Intel Xeon)."]}}